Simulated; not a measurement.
{"formula": "Bi2W2O9", "space_group": "Pbcn", "property": "point defect", "of": {"defect": "W on Bi's site"}, "method": {"name": "HSE06 supercell at one k-point, with the atoms held where r²SCAN left them after a search in PBEsol, and corrected for its size", "program": "VASP 6.6.1, with our DFT code for the band gap and the permittivities, and pydefect 0.10.1 for the correction", "known_error": "This sort of defect wasn't checked systematically, but donors' levels deeper than 0.1 eV were 0.3 eV from measured ones on average, and anion vacancies' 0.5 eV."}, "notes": ["Charges from +3 to −1 were calculated, in a supercell of 208 atoms whose images lie 10.9 Å apart. There, at one mean-value k-point, away from Γ, VASP relaxed 16 defect structures with PBEsol, and then, with r²SCAN, the best at each charge that the defect held. A relaxation stops, often at its first step in the second functional, once it is predicted to gain under 4 meV more in the first or 8 meV in the second, and that gain is counted. One that runs out of steps may have up to 50 meV left. The size correction (after Kumagai and Oba) uses a static permittivity of 31 to 56 by axis.", "Where W has a partly filled d or f shell, its levels are less sure, since its structures and spins come from semilocal functionals, and a hybrid too can misplace such a shell.", "Each charge's spin was chosen at a k-point that splits degenerate levels, and in PBEsol unless another came close there, so a higher one may be the true one. Only the nearest neighbours are listed, so longer bonds may be left out.", "In such a compound of Bi and W, HSE06's gap may be too wide as well as too narrow, and the levels' depths err with it."], "caution": "Some of these results are doubtful; see the notes after them.", "values": {"host_band_gap_eV": 3.57, "stable_charges": null, "transition_levels": [{"charges": "+3/+2", "above_valence_band_eV": 2.6, "below_conduction_band_eV": 0.97}, {"charges": "+2/+1", "above_valence_band_eV": null, "below_conduction_band_eV": null}, {"charges": "+1/0", "above_valence_band_eV": null, "below_conduction_band_eV": null}]}, "structure": {"cell": {"a": 23.837, "b": 5.437, "c": 5.458}, "sites": [["Bi", "8d", 0.1963, 0.2282, 0.134], ["W", "8d", 0.0764, 0.2543, 0.6666], ["O", "4c", 0, 0.6911, 0.25], ["O", "8d", 0.0655, 0.0423, 0.4256], ["O", "8d", 0.0879, 0.4695, 0.9937], ["O", "8d", 0.1514, 0.1809, 0.7269], ["O", "8d", 0.2498, 0.0121, 0.414]], "relaxed_in": "r²SCAN", "starting_structure": "a measured one from the Crystallography Open Database"}, "ground_state": {"method": "r²SCAN", "program": "our DFT code", "energy_above_hull_meV_per_atom": 0, "magnetic_order": "none"}, "notes_on_the_results": {"notes": ["VASP then ran HSE06 on two of the defect's structures and on the perfect cell, with the atoms held. Those are the states that were stable in r²SCAN or might become so, with any other spin that lay lowest in PBEsol but that neither of the two could hold, and the hybrid hasn't tested any other charge. The valence-band top is the perfect cell's highest level, moved by r²SCAN's step from its k-point to the true top, and the gap of 3.6 eV is HSE06's by our DFT code. These values leave out spin–orbit coupling, which narrows the ground state's gap by 0.09 eV.", "As the Fermi level rises through the gap, the defect's charge seems to go from +3 to +2, then +1, then 0. (+3/+2) lies 2.60 eV above the valence-band top and 0.97 eV below the conduction-band bottom. (+2/+1) isn't settled: at a charge of +1, a further electron may well be held like the one before it, but this method can't show by how much. (+1/0) isn't settled: at a charge of +1, a further electron may well be held like the one before it, but this method can't show by how much. It isn't known whether the defect can turn negative.", "Counting from the valence-band top, the study from r²SCAN's energies, in the same gap, has (+3/+2) at 2.71 eV; (+2/+1) not settled; (+1/0) not settled. That study's energy at a charge of +2 isn't plain r²SCAN's, whose self-interaction tends to spread a carrier. The trapped electron's energy is taken from its orbital, as calculated in the same structure without that carrier. Not all of that study's levels are settled.", "At a charge of +3, it has 6 O at 1.81 to 2.06 Å, where Bi had 6 O at 2.18 to 2.52 Å, and lies 0.4 Å off the site, and 3 O atoms have moved 0.6 to 0.8 Å towards the defect's site. At a charge of +2, with one unpaired electron and 82% of the atoms' spin on one W, it has 6 O at 1.87 to 2.07 Å, where Bi had 6 O at 2.18 to 2.52 Å, and lies 0.4 Å off the site.", "With self-interaction taken out, the study in r²SCAN traps an electron 0.86 eV from the conduction-band bottom, at a charge of +2. Methods can differ by half an eV or more on such a carrier, even on one structure.", "The remaining notes are on the crystal's structure and ground state.", "Without spin–orbit coupling, a wide gap in r²SCAN of an oxide of Bi is typically within about 10% of the measured edge of absorption."]}, "run_times": {"this_property": ["Our DFT code, r²SCAN single point (52 atoms, 18 k-points): 34 s on 4 vCPUs (AMD EPYC).", "Our DFT code, HSE06 single point with band energies (52 atoms, 18 k-points, bands at 4 k-points): 5.3 min on 32 vCPUs (AMD EPYC).", "Our DFT code, r²SCAN single point with band energies (52 atoms, 30 k-points, bands at 4 k-points): 18 s on 16 vCPUs (AMD EPYC).", "Our DFT code, r²SCAN DFPT Γ-point phonons, permittivity and Born charges with their ground state (52 atoms, 24 k-points, further k-points of its own for the field's response): 6.8 min on 16 vCPUs (AMD EPYC).", "pydefect, finite-size charge corrections, 24 runs: 3 to 23 s each on 4 vCPUs, summing to 2.0 min.", "Its runs, timed or not, include those on the perfect crystal, and the semilocal search for the defect's structures."]}}